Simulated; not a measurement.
{"formula": "Mg3Zr2Pt2", "space_group": "R-3m", "property": "relaxed structure and formation energy", "method": {"name": "r²SCAN", "program": "dft", "known_error": "On alloys and other crystals with few anions or none in our tests, it missed measured formation enthalpies by 0.05 eV per atom and volumes by 1.5% on average. Its competing phases and elements may have used any of our builds. Put on one zero, their energies agreed within 0.13 meV per atom in nine of ten, but about one magnetic run in fifty ended in another state."}, "notes": ["A learned potential took the relaxation's first steps, and DFT finished it. No distortion of lower symmetry was looked for, except any that an order of spins or orbitals brings, so the crystal may be unstable against one.", "The values with spin–orbit coupling rest on a further run, with no atom moved. All the others leave it out.", "The hull is built from a list of measured and predicted phases of these elements, in the same method. Most of those were relaxed by a learned potential and then loosely by DFT, which in a few left the potential's cell as it was.", "In our tests the cohesive energies of 22 transition metals missed by 0.4 eV per atom on average, and a compound carries its elements' errors in proportion.", "The states at the Fermi level are averaged over about 0.1 eV.", "A label such as Mg1 counts that element's sites, in the structure's order.", "The formation energy is relative to hcp Mg, ω-Zr (lower in r²SCAN than its usual form) and fcc Pt.", "Our list of phases has no other structure of this formula, so none was compared."], "structure": {"cell": {"a": 4.732, "c": 21.387}, "sites": [["Mg", "3a", 0, 0, 0], ["Mg", "6c", 0, 0, 0.137], ["Zr", "6c", 0, 0, 0.3907], ["Pt", "6c", 0, 0, 0.2627]], "relaxed_in": "r²SCAN", "before_relaxation": {"source": "a guess, made by putting other elements into another crystal's structure, and relaxing or resizing it with learned potentials", "space_group": "R-3m", "cell": {"a": 4.707, "c": 21.586}, "sites": [["Mg", "3a", 0, 0, 0], ["Mg", "6c", 0, 0, 0.1375], ["Zr", "6c", 0, 0, 0.3902], ["Pt", "6c", 0, 0, 0.2632]]}}, "values": {"formation_energy_eV_per_atom": -0.735, "energy_above_hull_meV_per_atom": 5, "cohesive_energy_eV_per_atom": 4.72, "band_gap_eV": 0.0, "states_at_fermi_level_per_eV_per_atom": 0.5, "unenhanced_sommerfeld_coefficient_mJ_per_K2_per_mol_of_atoms": 1.18, "density_g_per_cm3": 7.75, "volume_Å3_per_atom": 19.75, "magnetic_order": "none", "formation_energy_with_spin_orbit_eV_per_atom": -0.736, "band_gap_with_spin_orbit_eV": 0.0, "states_at_fermi_level_with_spin_orbit_per_eV_per_atom": 0.43, "dimensions_of_bonding": 3, "is_polar": false, "nearest_neighbours_Å": {"Mg–Pt": 2.69, "Zr–Pt": 2.74, "Mg–Mg": 2.93}, "neighbours": {"Mg1": "2 Mg at 2.93 Å, 6 Zr at 3.00 Å and 6 Pt at 3.12 Å", "Mg2": "4 Pt (1 at 2.69 and 3 at 3.08 Å), 4 Mg (1 at 2.93 and 3 at 3.01 Å) and 3 Zr at 3.22 Å", "Zr": "4 Pt (1 at 2.74 and 3 at 2.75 Å) and 6 Mg (3 at 3.00 and 3 at 3.22 Å)", "Pt": "7 Mg (1 at 2.69, 3 at 3.08 and 3 at 3.12 Å) and 4 Zr (1 at 2.74 and 3 at 2.75 Å)"}, "shortest_distances_of_other_pairs_Å": {"Zr–Zr": 3.67}, "lowest_mixture_of_other_formulas": [{"formula": "MgZrPt", "space_group": "Pnma", "share_of_atoms": 0.857, "formation_energy_eV_per_atom": -0.863, "structure_is_by_analogy": true}, {"formula": "Mg", "share_of_atoms": 0.143}], "energy_above_that_mixture_meV_per_atom": 5}, "notes_on_the_results": {"notes": ["The relaxed crystal is itself among the listed phases, one built by analogy with a form of Zr₂Pt₂Zn₃.", "No lower state came from starting with parallel or opposed spins."]}, "run_times": {"relaxation_and_ground_state": ["The learned potential PET-MAD, first guess at the structure, which DFT may not use (7 atoms): 13 s on 4 vCPUs (AMD EPYC).", "r²SCAN single point, 9 runs: from 6 s (7 atoms, 256 k-points, light settings) to 21 s (14 atoms, 128 k-points, spin-polarised, light settings) on 4 vCPUs (AMD EPYC), summing to 1.9 min.", "r²SCAN single point, 2 runs (14 atoms, 128 k-points, spin-polarised, light settings): 12 to 17 s each on 16 vCPUs (AMD EPYC).", "r²SCAN relaxation (7 atoms, 256 k-points, 6 steps): 15 s on 4 vCPUs (AMD EPYC).", "r²SCAN single point with band energies (7 atoms, 338 k-points, bands at 168 k-points): 17 s on 4 vCPUs (AMD EPYC).", "r²SCAN single point with density of states (7 atoms, 196 k-points, 1,568-point k-mesh for the density of states): 12 s on 4 vCPUs (AMD EPYC).", "r²SCAN+SOC single point with density of states (7 atoms, 196 k-points, 1,568-point k-mesh for the density of states): 19 s on 16 vCPUs (AMD EPYC).", "Together these used 24 vCPU-minutes."]}}